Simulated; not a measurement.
{"formula": "La2ZnRuO6", "space_group": "P2_1/m", "property": "Mössbauer parameters", "of": {"nucleus": "99Ru"}, "method": {"name": "r²SCAN", "program": "dft", "known_error": "In our tests its isomer shifts missed 11 measured ones by 0.06 mm/s on average, of a range of 1.9."}, "notes": ["The parameters are for atoms at rest. Velocities are for the γ ray of 89.4 keV. The coupling is eQVzz, for the excited level's tabulated quadrupole moment Q of +231 mb (Stone, IAEA, INDC(NDS)-0833, 2021). A site's number counts its element's sites in the structure's order.", "The hyperfine field rests on the calculated magnetic order, leaves out its orbital and dipolar parts, which can be as large, and isn't given as a value. In our tests on two oxides, with parallel spins, it was 0.9 and 2.9 times the measured one.", "The isomer shift is against Ru metal, from the density at the nucleus by a straight line that is fitted to the measured shifts of 11 sites. Four of those are complex ions, which we calculated in salts of our own choice. We haven't compared this nucleus's calculated couplings with measured ones.", "The gradients are those of the magnetic state, whose order, uneven filling of the orbitals or slight distortion can give a site a gradient or an asymmetry that the structure's symmetry forbids.", "The gradient at Ru depends on how its open d shell is filled, which spin–orbit coupling, left out here, can change. In our tests on four salts of Fe with nearly degenerate d orbitals, the splittings were mostly 1.6 to 3 times too large.", "The remaining notes are on the crystal's structure and ground state.", "r²SCAN can choose the wrong magnetic order, or give one to a crystal that really has none."], "caution": "The crystal's structure or ground state is in some doubt; see the notes after the results.", "structure": {"cell": {"a": 7.936, "b": 7.888, "c": 8.049, "beta": 91.41}, "sites": [["La", "2e", 0.2229, 0.25, 0.2525], ["La", "2e", 0.2294, 0.25, 0.7973], ["La", "2e", 0.7253, 0.25, 0.7843], ["La", "2e", 0.7286, 0.25, 0.264], ["Zn", "2a", 0, 0, 0], ["Zn", "2b", 0.5, 0, 0], ["Ru", "2c", 0, 0, 0.5], ["Ru", "2d", 0.5, 0, 0.5], ["O", "2e", 0.0705, 0.25, 0.5291], ["O", "2e", 0.4674, 0.25, 0.4335], ["O", "2e", 0.5509, 0.25, 0.0276], ["O", "2e", 0.9667, 0.25, 0.9559], ["O", "4f", 0.0416, 0.542, 0.7345], ["O", "4f", 0.2484, 0.5568, 0.456], ["O", "4f", 0.2513, 0.0455, 0.0412], ["O", "4f", 0.452, 0.0448, 0.7306]], "relaxed_in": "r²SCAN", "starting_structure": "a calculated one from the Open Quantum Materials Database"}, "values": {"sites": {"Ru1": {"isomer_shift_mm_per_s": -0.33, "quadrupole_coupling_mm_per_s": 0.55, "Vzz_1e21_V_per_m2": 7.08, "asymmetry": 0.12, "Vzz_axis": "at 21° to its shortest bond (to O)", "contact_hyperfine_field_T": null}, "Ru2": {"isomer_shift_mm_per_s": -0.33, "quadrupole_coupling_mm_per_s": 0.64, "Vzz_1e21_V_per_m2": 8.26, "asymmetry": 0.59, "Vzz_axis": "at 31° to its shortest bond (to O)", "contact_hyperfine_field_T": null}}, "mean_isomer_shift_mm_per_s": -0.33}, "ground_state": {"method": "r²SCAN", "program": "dft", "energy_above_hull_meV_per_atom": 28, "magnetic_order": "antiferromagnetic"}, "notes_on_the_results": {"notes": ["At Ru1 the calculation gives a contact hyperfine field of size 34.3 T.", "At Ru2 the calculation gives a contact hyperfine field of size 33.5 T.", "By Löwdin's projections, Ru1's d orbitals hold 6.24 electrons, and dxy + dx²−y² − (dxz + dyz)/2 − dz² is +0.50, with z along the axis of Vzz; Ru2's d orbitals hold 6.24 electrons, and dxy + dx²−y² − (dxz + dyz)/2 − dz² is +0.48, with z along the axis of Vzz. These counts move charge from anions to cations, so they compare only between sites with like neighbours, and to about 0.03 electron. A positive imbalance makes Vzz more positive, but uneven p orbitals, which aren't counted, often outweigh it.", "The remaining notes are on the crystal's structure and ground state.", "Without a U, the gap in r²SCAN of a compound with moments on an open d shell can be several times too narrow.", "The ground state leaves out spin–orbit coupling, which is strong on Ru, and can change or remove the moments, and with them the order and any gap."]}, "run_times": {"this_property": ["r²SCAN single point with electric field gradients (40 atoms, 90 k-points, spin-polarised): 4.2 min on 16 vCPUs (Intel Xeon).", "r²SCAN single point (40 atoms, 90 k-points, spin-polarised): 2.6 min on 16 vCPUs (Intel Xeon).", "Together these used 1.8 vCPU-hours."]}}